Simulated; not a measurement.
{"formula": "MnCu5Ga2", "space_group": "P4/mmm", "property": "Bader charges", "method": {"name": "r²SCAN, with Bader's analysis of the density", "program": "our DFT code", "known_error": "In our tests on over 100 crystals, our DFT code's and VASP's mean charges of an element differed by 0.01 e in the median, and by about 0.3 e at most, in perchlorates, where our DFT code's match a calculation with all the electrons."}, "notes": ["Sites are numbered by element in the order of the structure's list, and are given only where an element's atoms differ by 0.05 e or more.", "A Bader charge is not an oxidation state: in a salt it's usually smaller, and in an alloy it also counts how the atoms share the space.", "Our own script averages the atoms' charges, and gives any maximum of the density on a bond between two like atoms of a non-metal or metalloid to those atoms.", "Electrons between the atoms, as in an electride, count as an atom's unless the density has a maximum there.", "The remaining notes are on the crystal's structure and ground state.", "r²SCAN can give a metal moments that are too large, or that the real one lacks, and can choose the wrong order."], "caution": "The crystal's structure or ground state is in some doubt; see the notes after the results.", "values": {"mean_charges_e": {"Mn": 0.65, "Cu": -0.18, "Ga": 0.12}, "charges_of_unlike_sites_e": {"Cu1": 0.0, "Cu2": -0.22}, "mean_basin_volumes_Å3": {"Mn": 11.4, "Cu": 12.5, "Ga": 13.5}}, "structure": {"cell": {"a": 4.171, "c": 5.781}, "sites": [["Mn", "1a", 0, 0, 0], ["Cu", "1d", 0.5, 0.5, 0.5], ["Cu", "4i", 0, 0.5, 0.2575], ["Ga", "1b", 0, 0, 0.5], ["Ga", "1c", 0.5, 0.5, 0]], "relaxed_in": "r²SCAN", "starting_structure": "a calculated one from the Open Quantum Materials Database"}, "ground_state": {"method": "r²SCAN", "program": "our DFT code", "energy_above_hull_meV_per_atom": 34, "magnetic_order": "antiferromagnetic"}, "notes_on_the_results": {"notes": ["The remaining notes are on the crystal's structure and ground state.", "Against the structure on which the magnetic orders were first compared, the lowest one's relaxation strains the crystal by up to 2.2%."]}, "run_times": {"this_property": ["Our DFT code, r²SCAN single point with Bader charges (16 atoms, 432 k-points, spin-polarised): 31 s on 16 vCPUs (AMD EPYC)."]}}